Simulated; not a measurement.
{"formula": "Cr2S3", "space_group": "P-31c", "property": "electronic permittivity and Born charges", "method": {"name": "HSE06 perturbation theory, with the ions held, on the structure from r²SCAN, in its magnetic order and averaged over that order's domains", "program": "dft", "known_error": "In our tests of HSE06 on 15 magnetic insulators, beside four in which it gave no value or didn't finish, the electronic permittivity was typically 6% from the measured one, and no crystal's mean error was much over 10%, except in two compounds of Eu, whose values were 20 and 51% too high."}, "notes": ["The indices and the reflectance, at normal incidence, hold well below the gap and above the vibrations, and the polarisability is by Clausius and Mossotti's relation. A single permittivity is a mean over directions, and the single index and the reflectance follow from the mean electronic permittivity. The principal indices are listed lowest first, and the birefringence is their spread.", "Tensors have x along a and y in the plane of a and b, and a Born tensor is that of the atom at its site's listed position, with a row for each direction of the field. An element's sites are numbered in the structure's order.", "The structure's stability wasn't tested in HSE06.", "The remaining notes are on the crystal's structure and ground state.", "r²SCAN can choose the wrong magnetic order, or give one to a crystal that really has none."], "caution": "Some of these results are doubtful; see the notes after them.", "structure": {"cell": {"a": 5.953, "c": 11.265}, "sites": [["Cr", "2b", 0, 0, 0], ["Cr", "2c", "1/3", "2/3", 0.25], ["Cr", "4f", "1/3", "2/3", 0.5127], ["S", "12i", 0.0158, 0.343, 0.1193]], "relaxed_in": "r²SCAN", "starting_structure": "a calculated one from the Materials Project"}, "values": {"electronic_permittivity": 9.55, "refractive_index": 3.09, "principal_refractive_indices": [3.034, 3.117, 3.117], "birefringence": 0.082, "reflectance_below_the_gap": 0.261, "electronic_polarisability_Å3_per_formula_unit": 15.3, "electronic_permittivity_tensor": [[9.71, 0, 0], [0, 9.71, 0], [0, 0, 9.21]], "born_charges_e": [{"site": "Cr1", "mean": 2.59, "tensor": [[3.12, 0.84, 0], [-0.84, 3.12, 0], [0, 0, 1.52]]}, {"site": "Cr2", "mean": 3.21, "tensor": [[2.15, 0, 0], [0, 2.15, 0], [0, 0, 5.33]]}, {"site": "Cr3", "mean": 2.26, "tensor": [[2.7, 0.36, 0], [-0.36, 2.7, 0], [0, 0, 1.37]]}, {"site": "S", "mean": -1.72, "tensor": [[-1.44, -0.51, -0.29], [-0.48, -2.12, -0.57], [-0.3, -0.74, -1.6]]}]}, "ground_state": {"method": "r²SCAN", "program": "dft", "energy_above_hull_meV_per_atom": 0, "magnetic_order": "ferrimagnetic", "kind_of_order_is_decided_in_this_method": false}, "notes_on_the_results": {"notes": ["Those differ slightly, which adds to the error of any difference between the runs, and can by itself fail a check.", "The field's first k-mesh was too coarse, so HSE06's response is from a finer one.", "Where the gap without exact exchange is narrow or closed, as it is here, HSE06's electronic permittivity can be far off.", "The remaining notes are on the crystal's structure and ground state.", "The magnetic order is undecided, since the lowest states are too close to rank with confidence.", "In its magnetic order, a distortion shifts atoms by up to 0.04 Å, which is averaged out in the structure that is given.", "Without a U, the gap in r²SCAN of a compound with moments on an open d shell can be several times too narrow."]}, "run_times": {"this_property": ["HSE06 single point (20 atoms, 32 k-points, spin-polarised): 66 s on 16 vCPUs (AMD EPYC).", "HSE06 DFPT permittivity and Born charges with their ground state (20 atoms, 32 k-points, spin-polarised): 41 min on 32 vCPUs (AMD EPYC).", "PBEsol+U single point, 12 runs (20 atoms, 32 k-points, spin-polarised): from 12 s (light settings) to 60 s on 4 vCPUs (AMD EPYC), summing to 7.2 min.", "PBEsol+U single point (20 atoms, 150 k-points, spin-polarised): 13 s on 16 vCPUs (AMD EPYC).", "PBEsol+U search for the lowest filling of the orbitals, 2 runs (20 atoms, 9 k-points, spin-polarised, light settings): 7 to 8 s each on 4 vCPUs (AMD EPYC).", "PBEsol+U single point with band energies, 2 runs (20 atoms, 150 k-points, spin-polarised): 10 s (bands at 3 k-points) and 25 s (bands at 69 k-points) on 16 vCPUs (AMD EPYC).", "HSE06 DFPT permittivity and Born charges with their ground state (20 atoms, 108 k-points, further k-points of its own for the field's response, spin-polarised): 34 min on 32 vCPUs (AMD EPYC).", "Together these used 41 vCPU-hours."]}}